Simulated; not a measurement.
{"formula": "AgHgS", "space_group": "C2/m", "property": "band gap", "method": {"name": "HSE06, without phonons or spin–orbit coupling, but for the values that name the coupling", "program": "dft", "known_error": "In our tests on 80 compounds of Cu or Ag, HSE06 missed the measured gap by 0.35 eV on average, and was usually too narrow."}, "notes": ["HSE06's band edges were sought on its k-mesh, at points where the ground state's bands lie at or near their edges, and where its own levels pointed to a narrower gap. So a place that symmetry doesn't fix is usually taken from those bands, and is only rough.", "The change that spin–orbit coupling makes to the gap is from HSE06 made self-consistent with it.", "Coordinates of k are in the reciprocal axes of the conventional cell."], "structure": {"cell": {"a": 6.096, "b": 6.064, "c": 7.827, "beta": 107.19}, "sites": [["Ag", "4e", 0.25, 0.25, 0], ["Hg", "4i", 0.138, 0, 0.4019], ["S", "4i", 0.4214, 0, 0.2381]], "relaxed_in": "r²SCAN+rVV10", "starting_structure": "a calculated one from the Alexandria database"}, "values": {"band_gap_eV": 1.71, "gap_type": "indirect", "valence_top_at": "near k = (0, 0.12, 0.5)", "conduction_bottom_at": "zone-boundary point k = (1, 0, −0.5)", "least_direct_gap_eV": 1.9, "least_direct_gap_at": "near k = (0.02, 0, 0.09)", "band_gap_with_spin_orbit_eV": 1.64, "least_direct_gap_with_spin_orbit_eV": 1.89}, "ground_state": {"method": "r²SCAN+rVV10", "program": "dft", "energy_above_hull_meV_per_atom": 24, "band_gap_eV": 1.15, "band_gap_with_spin_orbit_eV": 1.09, "magnetic_order": "none"}, "run_times": {"this_property": ["HSE06 single point with band energies, 2 runs (6 atoms): 7 s (30 k-points, bands at 2 k-points) and 26 s (147 k-points, bands at 6 k-points) on 16 vCPUs (AMD EPYC).", "HSE06+SOC single point with band energies (6 atoms, 30 k-points, bands at 2 k-points): 80 s on 16 vCPUs (AMD EPYC).", "Together these used 30 vCPU-minutes."]}}